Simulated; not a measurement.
{"formula": "MgHfCo2", "space_group": "P4/mmm", "property": "relaxed structure and formation energy", "method": {"name": "r²SCAN", "program": "dft", "known_error": "On magnetic metals in our tests, it missed measured formation enthalpies by 0.08 eV per atom and volumes by 2% on average. Its competing phases and elements may have used any of our builds. Put on one zero, their energies agreed within 0.13 meV per atom in nine of ten, but about one magnetic run in fifty ended in another state."}, "notes": ["A learned potential took the relaxation's first steps, and DFT finished it. No distortion of lower symmetry was looked for, except any that an order of spins or orbitals brings, so the crystal may be unstable against one.", "The values with spin–orbit coupling rest on a further run, with no atom moved and the spins started along c. All the others leave it out.", "The hull is built from a list of measured and predicted phases of these elements, in the same method. Most of those were relaxed by a learned potential and then loosely by DFT, which in a few left the potential's cell as it was.", "In our tests the cohesive energies of 22 transition metals missed by 0.4 eV per atom on average, and a compound carries its elements' errors in proportion.", "The states at the Fermi level are averaged over about 0.1 eV.", "r²SCAN puts the magnetic metals Cr, Fe and Co too low in energy beside many of their compounds, so one that has been made can seem unstable, most of all where that element is among its competing phases. In our tests, the formation energies of CoSb, Co₂P, Zr₂Co, HfCo₂, FeGe, FeSi and Cr₃Si lay about 0.1 to 0.2 eV per atom above measured ones, but those of Pt's alloys with Cr or Fe (CrPt₃, FePt, FePt₃ and Fe₃Pt) lay about as far below.", "r²SCAN can give a metal moments that are too large, or that the real one lacks, and can choose the wrong order."], "caution": "Some of these results are doubtful; see the notes after them.", "values": {"formation_energy_eV_per_atom": -0.106, "energy_above_hull_meV_per_atom": 118, "cohesive_energy_eV_per_atom": 4.49, "band_gap_eV": 0.0, "states_at_fermi_level_per_eV_per_atom": 0.26, "unenhanced_sommerfeld_coefficient_mJ_per_K2_per_mol_of_atoms": 0.62, "density_g_per_cm3": 9.11, "volume_Å3_per_atom": 14.62, "magnetic_order": "antiferromagnetic", "kind_of_order_is_decided_in_this_method": true, "net_moment_μB_per_formula_unit": 0.0, "formation_energy_with_spin_orbit_eV_per_atom": -0.112, "band_gap_with_spin_orbit_eV": 0.0, "states_at_fermi_level_with_spin_orbit_per_eV_per_atom": 0.26, "dimensions_of_bonding": 3, "is_polar": false, "nearest_neighbours_Å": {"Hf–Co": 2.67, "Mg–Co": 2.67}, "neighbours": {"Mg": "8 Co at 2.67 Å, 4 Hf at 3.06 Å and 2 Mg at 3.13 Å", "Hf": "8 Co at 2.67 Å, 4 Mg at 3.06 Å and 2 Hf at 3.13 Å", "Co": "4 Mg at 2.67 Å, 4 Hf at 2.67 Å and 6 Co (4 at 3.06 and 2 at 3.13 Å)"}, "lowest_mixture_of_other_formulas": [{"formula": "Hf6Co23", "space_group": "Fm-3m", "share_of_atoms": 0.426, "formation_energy_eV_per_atom": -0.211, "structure_is_from": "the Materials Project"}, {"formula": "HfCo", "space_group": "Pm-3m", "share_of_atoms": 0.324, "formation_energy_eV_per_atom": -0.412, "structure_is_from": "the Materials Project"}, {"formula": "Mg", "share_of_atoms": 0.25}], "energy_above_that_mixture_meV_per_atom": 118}, "structure": {"cell": {"a": 4.324, "c": 3.127}, "sites": [["Mg", "1a", 0, 0, 0], ["Hf", "1c", 0.5, 0.5, 0], ["Co", "2e", 0, 0.5, 0.5]], "relaxed_in": "r²SCAN", "before_relaxation": {"source": "a calculated one from the Alexandria database", "space_group": "P4/mmm", "cell": {"a": 4.273, "c": 3.161}, "sites": [["Mg", "1a", 0, 0, 0], ["Hf", "1c", 0.5, 0.5, 0], ["Co", "2e", 0, 0.5, 0.5]]}}, "notes_on_the_results": {"notes": ["The formation energy is relative to hcp Mg, hcp Hf and ferromagnetic fcc Co (lower in r²SCAN than its usual form).", "Another structure of this formula, one built by analogy with a form of MgHfRh₂, in space group Fm-3m, lies 40 meV per atom below the crystal. That structure has a formation energy of −0.146 eV per atom and 14.6 Å³ per atom, and is listed with 4 atoms in its primitive cell. On its own mesh of k-points, that structure's gap is zero in r²SCAN.", "In its magnetic order, a distortion strains the crystal by up to 1.1%, which is averaged out in the structure that is given.", "Its electrons could fill whole bands, but these overlap the next by at least 0.82 eV."]}, "run_times": {"relaxation_and_ground_state": ["The learned potential PET-OMat, first guess at the structure, which DFT may not use (4 atoms): 12 s on 4 vCPUs (AMD EPYC).", "r²SCAN single point, 14 runs: from 9 s (4 atoms, 144 k-points, spin-polarised) to 36 s (8 atoms, 448 k-points, spin-polarised, light settings) on 4 vCPUs (Intel Xeon), summing to 5.2 min.", "r²SCAN single point, 2 runs (8 atoms, spin-polarised): 10 s (8×8×8 k-mesh, light settings) and 20 s (784 k-points) on 16 vCPUs (Intel Xeon).", "r²SCAN relaxation, 2 runs (4 atoms, spin-polarised, 5 steps): 22 s (576 k-points) and 28 s (648 k-points) on 4 vCPUs (Intel Xeon).", "r²SCAN relaxation, 4 runs (spin-polarised): from 24 s (8 atoms, 350 k-points, 5 steps) to 42 s (4 atoms, 3,630 k-points, 5 steps) on 16 vCPUs (Intel Xeon), summing to 2.2 min.", "r²SCAN single point with band energies (8 atoms, 784 k-points, bands at 330 k-points, spin-polarised): 17 s on 16 vCPUs (Intel Xeon).", "r²SCAN single point with density of states (8 atoms, 225 k-points, 1,800-point k-mesh for the density of states, spin-polarised): 17 s on 16 vCPUs (Intel Xeon).", "r²SCAN+SOC single point with density of states (8 atoms, 225 k-points, 1,800-point k-mesh for the density of states): 1.7 min on 16 vCPUs (Intel Xeon).", "Together these used 1.8 vCPU-hours."]}}